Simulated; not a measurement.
{"property": "segregation of a dopant, solute or vacancy to a planar fault", "host": "Pt", "host_structure": "fcc", "fault": "coherent twin boundary on (1 1 1)", "guest": "Zr on a site of Pt", "series": ["Guests on sites of Pt at the coherent twin boundary on (1 1 1) in fcc Pt"], "definition": "A segregation energy is that of the cell with the guest at a site, less that with it at the reference, 9.1 Å from the fault's middle. A negative one means that the fault binds the guest.", "method": "r²SCAN, with plane waves and PAW, in a fixed periodic cell of 192 sites, in which the faults lie 18 Å apart and the guest 9.7 Å from its images. The learned potential PET-MAD, which knows no charge, relaxed 15 starts, with the guest or its neighbours pushed off each site. r²SCAN relaxed every atom, from each ideal site, keeping each start's symmetry. The plane waves faded out smoothly about a cutoff of 570 eV, with Gaussian smearing of 0.2 eV, and energies are taken to zero width. It was relaxed on 4×4×1 k-points, and its energy is on 7×7×2. The DFT code's search for lower electronic states ran on each final structure, on the coarser mesh, and included magnetic ones. PBEsol and RPBE repeated the main sites as single points on r²SCAN's structures, at 330 and 330 eV. The structures were scaled by 0.994 for PBEsol and 1.013 for RPBE, which brings the pure host to that functional's own volume. There is no spin–orbit coupling, and no vibration or temperature. Neighbours are listed out to 3.40 Å, or to 1.22 times the nearest one's distance if that is more.", "known_errors": "No segregation energy has been checked directly. The changes that they imply in an intrinsic fault's energy missed their check against four measured alloys of Cu and Ag, with 5 to 10% of solute: all fell, as measured, but the median error was 75% (8 mJ/m²), and the three of Cu fell too far. Wider or longer cells, or denser k-meshes, moved the energies of ten substitutional solutes in nonmagnetic elemental metals by 0.005 eV (5%) on average, and at most by 0.02. Larger cells weren't tried in compounds. A search with three times the starts and no symmetry changed one of 13 cases drawn at random, none of them an interstitial, by over 0.01 eV. That was Ni in TiN, by 0.06, which can leave its site in several directions. A metal's expansion is an estimate, corrected by the finer mesh's stress and a guessed stiffness, and can differ by 0.05 Å from its relaxed structure's.", "segregation_energy_on_the_site_nearest_the_fault's_middle_eV": {"r2SCAN": -0.047, "PBEsol": -0.052, "RPBE": -0.043}, "agreement": "The methods agree on the sign. They span 0.009, or 19% of their mean size.", "lowest_site_near_the_fault": {"height_ang": -2.3, "segregation_energy_eV": {"r2SCAN": -0.108, "PBEsol": -0.111, "RPBE": -0.097}}, "sites": [{"height_ang": 0.0, "segregation_energy_eV": {"r2SCAN": -0.047, "PBEsol": -0.052, "RPBE": -0.043}, "r2SCAN": {"without_the_guest": {"stacking": "hexagonal", "neighbours_ang": "6 Pt at 2.787, 6 Pt at 2.808", "bader_charge_e": -0.01}, "neighbours_ang": "12 Pt at 2.789", "move_off_the_site_ang": 0.0, "bader_charge_e": 1.94, "segregation_on_the_coarser_mesh_eV": -0.048}}, {"height_ang": -2.3, "segregation_energy_eV": {"r2SCAN": -0.108, "PBEsol": -0.111, "RPBE": -0.097}, "r2SCAN": {"without_the_guest": {"stacking": "cubic", "neighbours_ang": "9 Pt at 2.786, 3 Pt at 2.808", "bader_charge_e": 0.0}, "neighbours_ang": "6 Pt at 2.780, 3 Pt at 2.791, 3 Pt at 2.808", "move_off_the_site_ang": 0.06, "bader_charge_e": 1.95, "segregation_on_the_coarser_mesh_eV": -0.102}}, {"height_ang": -4.57, "segregation_energy_eV": {"r2SCAN": -0.043}, "r2SCAN": {"without_the_guest": {"stacking": "cubic", "neighbours_ang": "12 Pt at 2.786", "bader_charge_e": 0.0}, "neighbours_ang": "9 Pt at 2.779, 3 Pt at 2.787", "move_off_the_site_ang": 0.01, "bader_charge_e": 1.95, "segregation_on_the_coarser_mesh_eV": -0.05}}, {"height_ang": -6.85, "segregation_energy_eV": {"r2SCAN": -0.01}, "r2SCAN": {"without_the_guest": {"stacking": "cubic", "neighbours_ang": "12 Pt at 2.787", "bader_charge_e": 0.0}, "neighbours_ang": "12 Pt at 2.781", "move_off_the_site_ang": 0.0, "bader_charge_e": 1.94, "segregation_on_the_coarser_mesh_eV": -0.009}}, {"height_ang": -9.12, "role": "the reference", "stands_at_eV": 0.0, "r2SCAN": {"without_the_guest": {"stacking": "cubic", "neighbours_ang": "12 Pt at 2.787", "bader_charge_e": 0.0}, "neighbours_ang": "12 Pt at 2.781", "move_off_the_site_ang": 0.0, "bader_charge_e": 1.94}}], "change_in_the_fault's_energy_for_each_percent_of_those_sites_mJ_per_m2": {"about": "It's an estimate for dilute guests spread at random, with no segregation. One part sums the energies on the 5 atomic planes of Pt nearest the fault, and is uncertain by about 1.2, from the reference alone. The other is from the fault's own stress, as each per cent changes the lattice by +0.091%, taken as alike along all axes.", "r2SCAN": -6.5, "its_parts": {"from_the_sites": -8.3, "from_the_lattice": 1.8}}, "relaxation_volume_at_the_reference_from_the_cell's_pressure_r2SCAN_ang3": 4.2, "clean_fault_r2SCAN": {"energy_mJ_per_m2": 163, "expansion_along_the_normal_ang": 0.04, "volume_for_each_site_ang3": 15.34}, "perfect_crystal_r2SCAN": {"space_group": "Fm-3m (225)", "unstrained_cell_to_which_the_indices_refer": {"a_ang": 3.942, "b_ang": 3.942, "c_ang": 3.942, "alpha": 90.0, "beta": 90.0, "gamma": 90.0}, "bulk_modulus_at_fixed_shape_and_sites_GPa": 271}, "structures_r2SCAN": {"about": "The atoms are those nearest the guest, in Å from it, with z along the fault's normal.", "cell_ang": [[8.361, -4.827, 0.0], [0.0, 9.655, 0.0], [0.0, 0.0, 36.49]], "at_a_height_of_0.0_ang": ["Zr 0.000 0.000 0.000", "Pt 1.395 2.414 0.000", "Pt 2.788 0.001 0.000", "Pt -1.393 -2.415 0.000", "Pt 1.393 -2.415 0.000", "Pt -2.788 0.001 0.000", "Pt -1.395 2.414 0.000", "Pt -1.390 0.802 -2.283", "Pt -1.390 0.802 2.283", "Pt 0.000 -1.605 -2.283", "Pt 0.000 -1.605 2.283", "Pt 1.390 0.802 -2.283", "Pt 1.390 0.802 2.283", "Pt -2.796 -1.614 -2.303", "Pt -2.796 -1.614 2.303", "Pt 2.796 -1.614 -2.303", "Pt 2.796 -1.614 2.303", "Pt 0.000 3.229 -2.303", "Pt 0.000 3.229 2.303", "Pt 4.180 2.413 0.000", "Pt 0.000 -4.826 0.000", "Pt -4.180 2.413 0.000", "Pt 4.175 0.800 -2.308", "Pt 4.175 0.800 2.308", "Pt -2.780 3.216 -2.308", "Pt -2.780 3.216 2.308", "Pt -1.395 -4.015 -2.308", "Pt -1.395 -4.015 2.308", "Pt 1.395 -4.015 -2.308", "Pt 1.395 -4.015 2.308"], "at_the_reference": ["Zr 0.000 0.000 0.000", "Pt 1.390 2.408 0.000", "Pt 2.780 0.000 0.000", "Pt -1.390 -2.408 0.000", "Pt 1.390 -2.408 0.000", "Pt -2.780 0.000 0.000", "Pt -1.390 2.408 0.000", "Pt 1.391 0.803 -2.273", "Pt -1.391 -0.803 2.273", "Pt 1.391 -0.803 2.273", "Pt 0.000 -1.606 -2.273", "Pt 0.000 1.606 2.273", "Pt -1.391 0.803 -2.273", "Pt 2.799 1.616 2.282", "Pt -2.799 -1.616 -2.282", "Pt 0.000 -3.232 2.282", "Pt 2.799 -1.616 -2.282", "Pt -2.799 1.616 2.282", "Pt 0.000 3.232 -2.282", "Pt -4.174 -0.798 2.280", "Pt 2.778 3.216 -2.280", "Pt -2.778 -3.216 2.280", "Pt 4.174 0.798 -2.280", "Pt -1.396 -4.013 -2.280", "Pt 2.778 -3.216 2.280", "Pt 1.396 -4.013 -2.280", "Pt 4.174 -0.798 2.280", "Pt -4.174 0.798 -2.280", "Pt -1.396 4.013 2.280", "Pt -2.778 3.216 -2.280"]}, "run_times": ["r²SCAN relaxation of the perfect crystal, in the DFT code (1 atoms): 16 s on 8 vCPUs (AMD EPYC).", "r²SCAN relaxation of a fault, with single points of it and of the perfect crystal, in the DFT code, in which at least one calculation stopped for want of memory (16 atoms): 1,510 s on 16 vCPUs (Intel Xeon).", "a search of a guest's sites and forms on the learned potential PET-MAD (192 atoms): 120 s on 16 vCPUs (AMD EPYC).", "r²SCAN runs of the wide cell without a guest, in the DFT code (192 atoms): 127 s on 16 vCPUs (AMD EPYC).", "r²SCAN runs of the wide cell without a guest, in the DFT code (192 atoms): 38 s on one H100.", "r²SCAN relaxation and single point of a guest at one site, in the DFT code, 5 runs (192 atoms): 107 to 163 s each on one H100.", "PBEsol search for the perfect crystal's volume, in the DFT code (1 atoms): 5 s on 8 vCPUs (AMD EPYC).", "PBEsol single points on r²SCAN's structures, in the DFT code, 3 runs (192 atoms): 931 to 2,086 s each on 16 vCPUs (Intel Xeon 6975P-C).", "RPBE search for the perfect crystal's volume, in the DFT code (1 atoms): 5 s on 8 vCPUs (AMD EPYC).", "RPBE single points on r²SCAN's structures, in the DFT code, 3 runs (192 atoms): 773 to 961 s each on 16 vCPUs (AMD EPYC 9755, Intel Xeon 6975P-C)."]}